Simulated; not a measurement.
{"formula": "LiCaBi", "space_group": "Pnma", "property": "electric field gradients and quadrupole couplings", "method": {"name": "r²SCAN+rVV10", "program": "dft", "known_error": "In our tests on 74 crystals, 83 quadrupole couplings of various elements lay typically 10% from the measured ones, and within 25% four times in five, though small ones can be far off."}, "notes": ["The gradients are for atoms at rest. Vzz is the tensor's principal value of largest size. A coupling is the size of eQVzz/h, for the isotope's tabulated quadrupole moment Q (Stone, IAEA, INDC(NDS)-0833, 2021, and for Bi arXiv:2503.19488). The gradients are calculated with harder PAW data than usual, which can change the gradients at elements other than Bi by about a tenth.", "Spin–orbit coupling is left out, which can move the gradients at and beside Bi. In our tests it moved some heavy elements' by next to nothing, and Bi's in Bi₂Se₃ by over half.", "The remaining notes are on the crystal's structure and ground state.", "The ground state's two gaps alone don't show whether spin–orbit coupling has inverted the bands.", "Without spin–orbit coupling, the gap in r²SCAN+rVV10 of a compound of Pb, Bi or Po can be far wider than the real one, as it is in PbTe and Bi₂Te₃.", "With spin–orbit coupling a gap in r²SCAN+rVV10 is usually too narrow, unless the bands are inverted, so it needn't be nearer the real one than the gap without."], "structure": {"cell": {"a": 7.752, "b": 4.698, "c": 8.441}, "sites": [["Li", "4c", 0.1513, 0.25, 0.072], ["Ca", "4c", 0.0105, 0.25, 0.7026], ["Bi", "4c", 0.2679, 0.25, 0.4001]], "relaxed_in": "r²SCAN+rVV10", "starting_structure": "a calculated one from the Materials Project"}, "values": {"sites": {"Li": {"Vzz_1e21_V_per_m2": 0.023, "asymmetry": 0.41, "isotope": "7Li", "quadrupole_coupling_size_MHz": 0.023, "highest_NQR_line_MHz": 0.012}, "Ca": {"Vzz_1e21_V_per_m2": 0.91, "asymmetry": 0.35, "isotope": "43Ca", "quadrupole_coupling_size_MHz": 0.902, "highest_NQR_line_MHz": 0.191}, "Bi": {"Vzz_1e21_V_per_m2": 11.1, "asymmetry": 0.12, "Vzz_axis": "at 57° to its shortest bond (to Li)", "isotope": "209Bi", "quadrupole_coupling_size_MHz": 114, "highest_NQR_line_MHz": 18.9}}}, "ground_state": {"method": "r²SCAN+rVV10", "program": "dft", "energy_above_hull_meV_per_atom": 0, "magnetic_order": "none"}, "notes_on_the_results": {"notes": ["Among the atoms of Bi, Vzz lies along 2 different directions.", "By Löwdin's projections, Bi's p orbital along the axis of Vzz holds 1.48 electrons, and the two across it 1.50 each on average. These counts move charge from anions to cations, so they compare only between sites with like neighbours, and to about 0.03 electron. In our tests an imbalance of under 0.2 electron followed the gradient poorly."]}, "run_times": {"this_property": ["r²SCAN+rVV10 single point with electric field gradients (12 atoms, 128 k-points, 800 eV cutoff): 46 s on 4 vCPUs (AMD EPYC).", "r²SCAN+rVV10 single point (12 atoms, 128 k-points): 30 s on 4 vCPUs (AMD EPYC).", "Together these used 5.1 vCPU-minutes."]}}